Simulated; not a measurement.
{"formula": "Mg3In2Ga2", "space_group": "P-1", "property": "electric field gradients and quadrupole couplings", "method": {"name": "r²SCAN", "program": "dft", "known_error": "In our tests on 74 crystals, 83 quadrupole couplings of various elements lay typically 10% from the measured ones, and within 25% four times in five, though small ones can be far off."}, "notes": ["The gradients are for atoms at rest. Vzz is the tensor's principal value of largest size. A coupling is the size of eQVzz/h, for the isotope's tabulated quadrupole moment Q (Stone, IAEA, INDC(NDS)-0833, 2021). A site's number counts its element's sites in the structure's order.", "Spin–orbit coupling is left out, which can move the gradients at and beside In. In our tests it moved some heavy elements' by next to nothing, and Bi's in Bi₂Se₃ by over half."], "caution": "Some of these results are doubtful; see the notes after them.", "values": {"sites": {"Mg1": {"Vzz_1e21_V_per_m2": -0.77, "asymmetry": 0.37, "isotope": "25Mg", "quadrupole_coupling_size_MHz": 3.72, "highest_NQR_line_MHz": 1.09}, "Mg2": {"Vzz_1e21_V_per_m2": 0.17, "asymmetry": 0.86, "isotope": "25Mg", "quadrupole_coupling_size_MHz": 0.839, "highest_NQR_line_MHz": 0.227}, "In": {"Vzz_1e21_V_per_m2": 6.25, "asymmetry": 0.75, "isotope": "115In", "quadrupole_coupling_size_MHz": 117, "highest_NQR_line_MHz": 18.5}, "Ga": {"Vzz_1e21_V_per_m2": -5.6, "asymmetry": 0.75, "Vzz_axis": "at 44° to its shortest bond (to Ga)", "isotope": "69Ga", "quadrupole_coupling_size_MHz": 23.2, "highest_NQR_line_MHz": 12.6}}}, "structure": {"cell": {"a": 4.454, "b": 5.711, "c": 6.775, "alpha": 73.81, "beta": 81.28, "gamma": 66.41}, "sites": [["Mg", "1a", 0, 0, 0], ["Mg", "2i", 0.3048, 0.457, 0.8242], ["In", "2i", 0.3908, 0.1107, 0.2752], ["Ga", "2i", 0.0754, 0.7079, 0.4064]], "relaxed_in": "r²SCAN", "starting_structure": "a calculated one from the Alexandria database"}, "ground_state": {"method": "r²SCAN", "program": "dft", "energy_above_hull_meV_per_atom": 94, "magnetic_order": "none"}, "notes_on_the_results": {"notes": ["By Löwdin's projections, Ga's p orbital along the axis of Vzz holds 0.95 electrons, and the two across it 0.75 each on average. These counts move charge from anions to cations, so they compare only between sites with like neighbours, and to about 0.03 electron. In our tests such counts followed large changes of a gradient, but not always those of about 10%.", "At Mg1, Mg2 and In, a coarser mesh of k-points may change the gradient by up to a quarter, or by 0.04 × 10²¹ V/m² where it is small.", "Where the asymmetry is near 1, Vzz's sign and axis say little.", "The remaining notes are on the crystal's structure and ground state.", "The crystal's relaxation moved far from the starting structure."]}, "run_times": {"this_property": ["r²SCAN single point with electric field gradients, 2 runs (7 atoms): 31 s (1,344 k-points) and 77 s (2,880 k-points) on 16 vCPUs (Intel Xeon).", "r²SCAN single point (7 atoms, 600 k-points): 12 s on 16 vCPUs (AMD EPYC).", "Together these used 32 vCPU-minutes."]}}